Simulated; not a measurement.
{"formula": "Ag3TeSe3Br", "space_group": "R3m", "property": "effective masses", "method": {"name": "r²SCAN+rVV10 without spin–orbit coupling or phonons, as the bare bands' conductivity masses, averaged over each edge's carriers at 300 K", "program": "The DFT code and BoltzTraP2 26.3.1", "known_error": "In our tests against HSE06 with spin–orbit coupling, r²SCAN's mean masses were 8% off for the electrons of 12 semiconductors and 13% off for the holes of nine, which were mostly too light."}, "notes": ["A carrier's mass is the harmonic mean over directions.", "The distance to the next band is the least at one k-point, among the states within 0.1 eV of the edge.", "Spin–orbit coupling on its heavy atoms can change the masses markedly.", "Coordinates of k are in the reciprocal axes of the conventional cell.", "The remaining notes are on the crystal's structure and ground state.", "r²SCAN+rVV10 puts Cu's and Ag's filled d levels too high, so such a compound's gap is typically 0.6 to 1.1 eV too narrow, and can close."], "values": {"electron_mass_mₑ": 0.25, "electron_masses_by_direction_mₑ": {"in the ab plane": 0.23, "along c": 0.3}, "electron_density_of_states_mass_mₑ": 0.23, "effective_density_of_conduction_states_at_300_K_per_cm3": 2.7e+18, "conduction_bottom_at": "Γ", "distance_to_the_next_conduction_band_eV": 0.29, "hole_mass_mₑ": 0.9, "hole_masses_by_direction_mₑ": {"in the ab plane": 0.95, "along c": 0.81}, "hole_density_of_states_mass_mₑ": 0.85, "effective_density_of_valence_states_at_300_K_per_cm3": 2e+19, "valence_top_at": "zone-boundary point k = (0, 0, 1.5)", "distance_to_the_next_valence_band_eV": 0.47}, "structure": {"cell": {"a": 8.096, "c": 11.774}, "sites": [["Ag", "9b", 0.1328, 0.8672, 0], ["Te", "3a", 0, 0, 0.6666], ["Se", "9b", 0.1552, 0.8448, 0.7772], ["Br", "3a", 0, 0, 0.3228]], "relaxed_in": "r²SCAN+rVV10", "starting_structure": "a calculated one, made by putting other elements into a structure from the Materials Project or the Crystallography Open Database and relaxing it with the learned potential PET-OMat"}, "ground_state": {"method": "r²SCAN+rVV10", "program": "dft", "energy_above_hull_meV_per_atom": 28, "magnetic_order": "none"}, "run_times": {"this_property": ["r²SCAN+rVV10 single point with band energies, 2 runs (8 atoms, 50 k-points): 10 s (bands at 35 k-points) and 13 s (bands at 34 k-points) on 4 vCPUs (AMD EPYC).", "r²SCAN+rVV10 single point with band energies, 4 runs (8 atoms, 50 k-points): from 11 s (bands at 131 k-points) to 19 s (bands at 320 k-points) on 16 vCPUs (AMD EPYC), summing to 56 s.", "BoltzTraP2, band interpolation and Boltzmann transport (8 atoms, 6 bands, 296 irreducible k-points): 15 s on 4 vCPUs (AMD EPYC).", "Together these used 17 vCPU-minutes."]}}